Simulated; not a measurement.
{"formula": "LiCa3SbO6", "space_group": "R-3c", "property": "spin–orbit splittings at the band edges", "method": {"name": "r²SCAN with spin–orbit coupling", "program": "dft", "known_error": "In our tests on 11 semiconductors with no atom heavier than tellurium, r²SCAN's split-off energies were typically 5% under the measured ones (in Carrier and Wei, arXiv:cond-mat/0403409), while its gaps are usually too narrow, and its spin splittings have had only one test against measurement (Sakano et al., arXiv:1205.3005)."}, "notes": ["The bands, and so the gap, were made self-consistent with spin–orbit coupling, with no atom moved.", "The crystal has an inversion, which with time reversal keeps every level twofold, so no band's spins are split.", "Coordinates of k are in the reciprocal axes of the conventional cell.", "The remaining notes are on the crystal's structure and ground state.", "The gap in r²SCAN is typically 20 to 30% too narrow, by our tests."], "values": {"r²SCAN_gap_without_the_coupling_eV": 4.46, "r²SCAN_gap_with_the_coupling_eV": 4.46, "valence_top_at": "near k = (0, 0, 1.37)", "conduction_bottom_at": "Γ", "valence_spin_splitting_meV": 0, "valence_spin_splitting_coefficient_α_eV_Å": 0, "conduction_spin_splitting_meV": 0, "conduction_spin_splitting_coefficient_α_eV_Å": 0}, "structure": {"cell": {"a": 9.388, "c": 10.825}, "sites": [["Li", "6a", 0, 0, 0.25], ["Ca", "18e", 0.3455, 0, 0.25], ["Sb", "6b", 0, 0, 0], ["O", "36f", 0.0335, 0.1865, 0.3945]], "relaxed_in": "r²SCAN", "starting_structure": "a calculated one from the Materials Cloud three-dimensional crystals database, as copied in the data set Massive Atomic Diversity"}, "ground_state": {"method": "r²SCAN", "program": "dft", "energy_above_hull_meV_per_atom": 0, "magnetic_order": "none"}, "notes_on_the_results": {"notes": ["Without the coupling, neither edge is a threefold level that lies clear of the other bands, so no split-off energy is given."]}, "run_times": {"this_property": ["r²SCAN+SOC single point with band energies (22 atoms, 54 k-points, with a search for the band edges): 6.5 min on 16 vCPUs (AMD EPYC)."]}}